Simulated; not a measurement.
{"formula": "Ti2O(PO4)2·H2O", "space_group": "P2_1", "property": "band gap", "method": {"name": "HSE06, without phonons or spin–orbit coupling, but for the values that name the coupling", "program": "dft"}, "notes": ["Coordinates of k are in the reciprocal axes of the conventional cell."], "structure": {"cell": {"a": 7.39, "b": 7.045, "c": 7.425, "beta": 117.2}, "sites": [["Ti", "2a", 0.219, 0, 0.4739], ["Ti", "2a", 0.2192, 0.4976, 0.9712], ["H", "2a", 0.4317, 0.7128, 0.314], ["H", "2a", 0.4472, 0.2354, 0.8035], ["P", "2a", 0.0012, 0.8892, 0.7511], ["P", "2a", 0.5, 0.132, 0.2507], ["O", "2a", 0.0002, 0.4223, 0.7483], ["O", "2a", 0.0968, 0.5148, 0.1496], ["O", "2a", 0.0995, 0.0171, 0.6539], ["O", "2a", 0.164, 0.265, 0.4114], ["O", "2a", 0.1666, 0.7632, 0.9111], ["O", "2a", 0.3383, 0.2572, 0.0875], ["O", "2a", 0.3369, 0.7571, 0.587], ["O", "2a", 0.406, 0.0041, 0.3528], ["O", "2a", 0.4074, 0.4998, 0.8498], ["O", "2a", 0.4979, 0.6363, 0.2511]], "relaxed_in": "r²SCAN", "starting_structure": "a calculated one from the Materials Project"}, "values": {"band_gap_eV": 4.67, "gap_type": "indirect", "valence_top_at": "zone-boundary point k = (0.5, 0.5, −0.5)", "conduction_bottom_at": "zone-boundary point k = (0, 0, 0.5)", "least_direct_gap_eV": 4.71, "least_direct_gap_at": "zone-boundary point k = (0.5, 0.5, −0.5)", "band_gap_with_spin_orbit_eV": 4.66}, "ground_state": {"method": "r²SCAN", "program": "dft", "energy_above_hull_meV_per_atom": 0, "band_gap_eV": 3.41, "magnetic_order": "none"}, "notes_on_the_results": {"notes": ["The gap with spin–orbit coupling is HSE06's, less the 0.01 eV that the coupling takes from the gap in r²SCAN on this structure."], "on_the_method": {"known_error": "In our tests on 35 oxides of early transition metals to which it gave over 4 eV, HSE06's gap was always wider than the measured one, mostly an edge of absorption, by 1.0 eV on average."}}, "run_times": {"this_property": ["HSE06 single point with band energies (32 atoms, 20 k-points, bands at 8 k-points): 37 s on 16 vCPUs (Intel Xeon).", "r²SCAN+SOC single point with band energies (32 atoms, 36 k-points, with a search for the band edges over many further k-points): 2.3 min on 16 vCPUs (Intel Xeon).", "Together these used 46 vCPU-minutes.", "Of these, the runs added for a study of the band edges with spin–orbit coupling (methods run: r²SCAN+SOC) used 37 vCPU-minutes.", "A calculation may also rest on runs that weren't added for it."]}}